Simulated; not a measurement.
{"material": "amorphous HfTiO₄ on Ge", "family": "amorphous insulators on silicon, germanium and other cubic channels", "design": {"channel": "Ge", "host": "Ti", "guest": "Hf", "share": 0.5, "nitrogen": 0}, "what": "one periodic stack of amorphous HfTiO₄ and Ge(001), with two interfaces", "formula": "Hf21Ti21Ge88O100", "method": "A stack is periodic, with two abrupt interfaces on Ge(001), and has no native oxide, interlayer, hydrogen or fixed charge. The insulator has just enough extra anions to take the electrons of the faces' cut bonds. The insulator was melted and quenched between the faces by the learned potential PET-MAD, with every mass set to 25 u, under restraints that keep the channel whole, its back bonds free of anions, the anions apart and the film unpolarised. Then r²SCAN relaxed it for up to about eight steps at one k-point, with the channel's inner planes held, and lined up the two sides by the potentials at their atoms. The insulator's edges are medians over 6 cells of the glass alone, which PET-MAD quenched and r²SCAN relaxed. They are from PBE0 with 1/ε∞ of exact exchange, in one snapshot of PET-MAD's zero-point and 300 K vibrations. The channel's edges are HSE06's at r²SCAN's lattice, with the valence edge raised as spin–orbit coupling raises r²SCAN's. The code is our DFT code, but for the channel's lattice and spin–orbit shift and the glass's ε∞, which are VASP's.", "check_against_measurements": {"summary": "This method failed its check, against internal photoemission from one group on 12 channels and photoemission from seven groups on silicon. Between channels, a change in the insulator's conduction edge over the channel's valence edge was 0.68 eV off (root mean square), where 0.5 was allowed and predicting no change gives 0.70. A change of insulator was 0.69 eV off for electrons, against 0.64, and 0.87 for holes, against 0.92. Without silica, both were about twice as far off as predicting no change. Against internal photoemission, the conduction edges of insulators other than silica lay 0.5 eV too low on silicon, on average, and 0.5 eV too high on germanium. Barriers for holes were 0.7 eV too high on average, and Al₂O₃'s and HfO₂'s on silicon 0.9 to 2.3 eV too high. Nine of the alloy channels weren't compared, SiGe among them. The channel's gap, which the barrier for electrons subtracts, is unchecked, as are the density, the permittivity and the bonds.", "properties": {}}, "caveats": ["The potential feels no long-range field, and it sets where the ions near the interface end up, and so the interface's dipole. Melting eight pairs again in r²SCAN moved their mean barriers by up to 0.7 eV, and the standard errors leave that out.", "A stack has a gap if r²SCAN gives it over 0.3 eV at its one k-point. The others are averaged in, and the mean is unsound if they are the majority.", "By our own rule, a cell is partly crystallised if its cations' strongest Bragg peak is over half a perfect crystal's. Glassy ones have 0.15 to 0.4 of it, and some lie between.", "The hybrid's gaps of these glasses can miss those of real films by about 2 eV either way. Silica's is 9.9 eV against a measured 8.9 (Afanas'ev and Stesmans, 2000)."], "against_photoemission": "This very pair wasn't compared. In the check's HfO₂ on Ge, the insulator's conduction edge over the channel's valence edge is 0.52 eV above one group's measured value, and the barrier for holes is within 0.1 eV of what follows from that group's gap of the insulator. In the check's Hf₂La₂O₇ on Ge, the insulator's conduction edge over the channel's valence edge is 0.71 eV above one group's measured value, and the barrier for holes is 0.65 eV below what follows from that group's gap of the insulator. This design may miss by another amount.", "this_stack": {"electron_barrier_ev": 1.756, "hole_barrier_ev": 2.754, "r2scan_gap_at_one_k_point_ev": 0.895}, "mean_of_all_stacks": {"electron_barrier_ev": 1.588, "hole_barrier_ev": 2.921, "percent_with_a_gap": 100.0}, "partly_crystallised": false, "strongest_bragg_peak_of_the_cations": 0.151, "mean_atom_of_the_channel_faces": {"bonds_to_insulator_anions": 2.0, "bonds_to_insulator_cations": 0.0, "bonds_along_the_face": 0.0, "share_with_under_four_bonds": 0.062}, "largest_force_left_ev_angstrom": 0.192, "quench_ps": 13.8, "structure_from_learned_potential": {"lattice_angstrom": [[11.361, 0.0, 0.0], [0.0, 11.361, 0.0], [0.0, 0.0, 32.212]], "sites_fractional": [["Ge", 0.9945, 0.0193, 0.4372], ["Ge", 0.213, 0.2124, 0.4424], ["Ge", 0.9887, 0.486, 0.4371], ["Ge", 0.2801, 0.7831, 0.4348], ["Ge", 0.4908, 0.9792, 0.4398], ["Ge", 0.7842, 0.269, 0.4419], ["Ge", 0.5199, 0.5178, 0.4452], ["Ge", 0.7291, 0.733, 0.4519], ["Ge", 0.1304, 0.3697, 0.397], ["Ge", 0.3722, 0.121, 0.3996], ["Ge", 0.121, 0.882, 0.3968], ["Ge", 0.3834, 0.6261, 0.3972], ["Ge", 0.6317, 0.3771, 0.4012], ["Ge", 0.875, 0.1354, 0.3912], ["Ge", 0.6298, 0.8669, 0.3968], ["Ge", 0.8697, 0.6322, 0.3993], ["Ge", 0.0043, 0.2554, 0.3505], ["Ge", 0.2495, 0.0022, 0.3528], ["Ge", 0.999, 0.7509, 0.3543], ["Ge", 0.2535, 0.5013, 0.3545], ["Ge", 0.4999, 0.2523, 0.3567], ["Ge", 0.7484, 0.9996, 0.353], ["Ge", 0.5036, 0.7501, 0.352], ["Ge", 0.7503, 0.5019, 0.3542], ["Ge", 0.125, 0.125, 0.3086], ["Ge", 0.375, 0.375, 0.3086], ["Ge", 0.125, 0.625, 0.3086], ["Ge", 0.375, 0.875, 0.3086], ["Ge", 0.625, 0.125, 0.3086], ["Ge", 0.875, 0.375, 0.3086], ["Ge", 0.625, 0.625, 0.3086], ["Ge", 0.875, 0.875, 0.3086], ["Ge", 0.0, 0.0, 0.2645], ["Ge", 0.25, 0.25, 0.2645], ["Ge", 0.0, 0.5, 0.2645], ["Ge", 0.25, 0.75, 0.2645], ["Ge", 0.5, 0.0, 0.2645], ["Ge", 0.75, 0.25, 0.2645], ["Ge", 0.5, 0.5, 0.2645], ["Ge", 0.75, 0.75, 0.2645], ["Ge", 0.125, 0.375, 0.2204], ["Ge", 0.375, 0.125, 0.2204], ["Ge", 0.125, 0.875, 0.2204], ["Ge", 0.375, 0.625, 0.2204], ["Ge", 0.625, 0.375, 0.2204], ["Ge", 0.875, 0.125, 0.2204], ["Ge", 0.625, 0.875, 0.2204], ["Ge", 0.875, 0.625, 0.2204], ["Ge", 0.0, 0.25, 0.1763], ["Ge", 0.25, 0.0, 0.1763], ["Ge", 0.0, 0.75, 0.1763], ["Ge", 0.25, 0.5, 0.1763], ["Ge", 0.5, 0.25, 0.1763], ["Ge", 0.75, 0.0, 0.1763], ["Ge", 0.5, 0.75, 0.1763], ["Ge", 0.75, 0.5, 0.1763], ["Ge", 0.125, 0.125, 0.1323], ["Ge", 0.375, 0.375, 0.1323], ["Ge", 0.125, 0.625, 0.1323], ["Ge", 0.375, 0.875, 0.1323], ["Ge", 0.625, 0.125, 0.1323], ["Ge", 0.875, 0.375, 0.1323], ["Ge", 0.625, 0.625, 0.1323], ["Ge", 0.875, 0.875, 0.1323], ["Ge", 0.9967, 0.0037, 0.0856], ["Ge", 0.2506, 0.2508, 0.0907], ["Ge", 0.0009, 0.4954, 0.0873], ["Ge", 0.2525, 0.7517, 0.0886], ["Ge", 0.5047, 0.9947, 0.0873], ["Ge", 0.7561, 0.2488, 0.0864], ["Ge", 0.4965, 0.5049, 0.0889], ["Ge", 0.7497, 0.7518, 0.0859], ["Ge", 0.138, 0.3773, 0.0459], ["Ge", 0.376, 0.1289, 0.0492], ["Ge", 0.1318, 0.8798, 0.0453], ["Ge", 0.387, 0.6421, 0.044], ["Ge", 0.6414, 0.3964, 0.0476], ["Ge", 0.8856, 0.1353, 0.0371], ["Ge", 0.6231, 0.8696, 0.039], ["Ge", 0.8794, 0.6243, 0.0434], ["Ge", 0.0446, 0.2474, 0.9953], ["Ge", 0.2403, 0.0272, 0.0031], ["Ge", 0.0375, 0.7237, 0.0044], ["Ge", 0.2537, 0.5163, 0.004], ["Ge", 0.5162, 0.2529, 0.0126], ["Ge", 0.7326, 0.0232, 0.9968], ["Ge", 0.5131, 0.7359, 0.988], ["Ge", 0.7497, 0.547, 0.9877], ["O", 0.1673, 0.6217, 0.7045], ["Ti", 0.3767, 0.2717, 0.7656], ["Ti", 0.1574, 0.9193, 0.6673], ["Hf", 0.1418, 0.9235, 0.832], ["O", 0.677, 0.3016, 0.5959], ["O", 0.8176, 0.9671, 0.724], ["O", 0.4816, 0.271, 0.959], ["O", 0.984, 0.643, 0.7477], ["Hf", 0.8346, 0.2921, 0.7355], ["Hf", 0.3437, 0.3778, 0.5257], ["O", 0.1023, 0.1142, 0.461], ["O", 0.1979, 0.9289, 0.6087], ["O", 0.8211, 0.986, 0.6447], ["O", 0.2505, 0.5156, 0.5365], ["O", 0.3756, 0.5853, 0.8548], ["Hf", 0.2818, 0.7212, 0.7457], ["O", 0.3954, 0.7277, 0.6354], ["O", 0.7497, 0.9937, 0.56], ["O", 0.5151, 0.4404, 0.8987], ["O", 0.6639, 0.673, 0.7555], ["O", 0.2858, 0.1741, 0.6657], ["O", 0.7974, 0.0761, 0.8475], ["O", 0.7075, 0.1535, 0.7566], ["O", 0.004, 0.2383, 0.8705], ["O", 0.5442, 0.5226, 0.7969], ["O", 0.3361, 0.3029, 0.5811], ["Ti", 0.3859, 0.3603, 0.9173], ["O", 0.8597, 0.4044, 0.8785], ["O", 0.6882, 0.5584, 0.8657], ["Hf", 0.4197, 0.066, 0.8484], ["O", 0.2587, 0.0487, 0.8257], ["O", 0.7012, 0.2499, 0.895], ["Hf", 0.592, 0.146, 0.926], ["O", 0.5655, 0.0126, 0.8879], ["Ti", 0.686, 0.9482, 0.686], ["O", 0.2576, 0.8659, 0.7041], ["Hf", 0.7389, 0.6725, 0.6447], ["O", 0.2402, 0.3912, 0.8883], ["O", 0.4456, 0.1265, 0.7268], ["O", 0.144, 0.1324, 0.9798], ["O", 0.799, 0.8052, 0.886], ["O", 0.375, 0.4735, 0.6419], ["O", 0.0288, 0.3372, 0.9517], ["O", 0.9734, 0.907, 0.5741], ["O", 0.2432, 0.7131, 0.9219], ["O", 0.613, 0.1349, 0.9936], ["Hf", 0.3654, 0.8523, 0.5967], ["Ti", 0.5641, 0.0865, 0.7635], ["O", 0.5997, 0.6407, 0.4687], ["O", 0.6093, 0.6087, 0.997], ["O", 0.875, 0.6279, 0.815], ["Ti", 0.8554, 0.2402, 0.8555], ["O", 0.7705, 0.5147, 0.6207], ["O", 0.0013, 0.7853, 0.9557], ["O", 0.4295, 0.1977, 0.8917], ["O", 0.8343, 0.2015, 0.6776], ["Hf", 0.7016, 0.9245, 0.8592], ["O", 0.2572, 0.2757, 0.4896], ["Hf", 0.6722, 0.2484, 0.6537], ["O", 0.6039, 0.5518, 0.5568], ["O", 0.3243, 0.4405, 0.9633], ["O", 0.4576, 0.3744, 0.7347], ["O", 0.6781, 0.3525, 0.7034], ["Ti", 0.2931, 0.8675, 0.9171], ["Ti", 0.171, 0.6444, 0.5238], ["O", 0.7256, 0.7586, 0.5828], ["Ti", 0.827, 0.8954, 0.5959], ["Ti", 0.4388, 0.6019, 0.665], ["Hf", 0.6169, 0.7186, 0.5365], ["Hf", 0.1237, 0.2213, 0.7034], ["Hf", 0.0486, 0.4, 0.8937], ["O", 0.686, 0.8383, 0.4923], ["O", 0.0405, 0.7513, 0.8552], ["O", 0.4806, 0.8088, 0.5532], ["Hf", 0.855, 0.0447, 0.7851], ["O", 0.4156, 0.6092, 0.7203], ["O", 0.0802, 0.0774, 0.669], ["O", 0.6134, 0.0844, 0.6667], ["O", 0.8483, 0.4491, 0.544], ["O", 0.4839, 0.2543, 0.6481], ["O", 0.7787, 0.5848, 0.935], ["Hf", 0.0631, 0.6457, 0.8048], ["O", 0.2272, 0.7614, 0.5596], ["O", 0.9627, 0.1386, 0.736], ["O", 0.3801, 0.8807, 0.4601], ["O", 0.8091, 0.6604, 0.4987], ["O", 0.7628, 0.1908, 0.4876], ["O", 0.0271, 0.6675, 0.5557], ["Hf", 0.9915, 0.7109, 0.6857], ["Hf", 0.8455, 0.6433, 0.8781], ["Ti", 0.2664, 0.4854, 0.8335], ["O", 0.1785, 0.3618, 0.6658], ["O", 0.8848, 0.3827, 0.4566], ["O", 0.9932, 0.5431, 0.6594], ["Ti", 0.9174, 0.5769, 0.5247], ["O", 0.2301, 0.2247, 0.7486], ["O", 0.2126, 0.708, 0.4759], ["Ti", 0.0947, 0.4818, 0.6918], ["O", 0.4664, 0.4407, 0.4885], ["O", 0.776, 0.4665, 0.7554], ["O", 0.3295, 0.3628, 0.8088], ["O", 0.8872, 0.9672, 0.4719], ["Ti", 0.5356, 0.5954, 0.8448], ["O", 0.5682, 0.0453, 0.48], ["O", 0.4771, 0.1839, 0.8013], ["O", 0.1187, 0.7625, 0.6432], ["O", 0.3717, 0.9009, 0.8726], ["O", 0.0055, 0.3619, 0.7209], ["O", 0.0025, 0.9913, 0.8088], ["O", 0.2277, 0.5852, 0.7862], ["O", 0.0377, 0.5429, 0.4874], ["Ti", 0.3332, 0.3209, 0.6362], ["O", 0.0129, 0.8895, 0.6955], ["Ti", 0.8174, 0.6176, 0.7593], ["O", 0.3223, 0.9621, 0.963], ["Ti", 0.0865, 0.8033, 0.59], ["O", 0.4135, 0.789, 0.7754], ["Hf", 0.6967, 0.4257, 0.9088], ["O", 0.8643, 0.2497, 0.7989], ["O", 0.5961, 0.5734, 0.6741], ["O", 0.7185, 0.3994, 0.9709], ["Ti", 0.7144, 0.4465, 0.5763], ["O", 0.1601, 0.7981, 0.7872], ["O", 0.8195, 0.6709, 0.7003], ["O", 0.5857, 0.7551, 0.8401], ["O", 0.5477, 0.9815, 0.8102], ["O", 0.4194, 0.9844, 0.6326], ["Hf", 0.5802, 0.8146, 0.7802], ["Hf", 0.7356, 0.0195, 0.5004], ["O", 0.587, 0.9392, 0.7327], ["Ti", 0.0882, 0.7278, 0.9117], ["O", 0.7297, 0.0249, 0.9423], ["Hf", 0.5834, 0.4959, 0.7356], ["O", 0.0945, 0.4947, 0.8385], ["O", 0.1453, 0.902, 0.8973], ["O", 0.1323, 0.6067, 0.9868], ["O", 0.6452, 0.8211, 0.6592], ["Ti", 0.4339, 0.1063, 0.6685], ["O", 0.8942, 0.7597, 0.6321], ["Ti", 0.923, 0.0425, 0.6877], ["O", 0.7535, 0.8971, 0.7996], ["O", 0.0042, 0.5828, 0.9065]]}, "structure_after_r2scan": {"lattice_angstrom": [[11.361, 0.0, 0.0], [0.0, 11.361, 0.0], [0.0, 0.0, 32.212]], "sites_fractional": [["Ge", 0.0011, 0.0173, 0.4369], ["Ge", 0.2135, 0.215, 0.4404], ["Ge", 0.9845, 0.4776, 0.4402], ["Ge", 0.2781, 0.7787, 0.4334], ["Ge", 0.4871, 0.9753, 0.44], ["Ge", 0.7829, 0.2608, 0.4426], ["Ge", 0.5248, 0.5126, 0.4408], ["Ge", 0.7167, 0.7379, 0.4421], ["Ge", 0.1248, 0.3699, 0.3971], ["Ge", 0.3731, 0.1215, 0.4001], ["Ge", 0.1232, 0.8804, 0.3961], ["Ge", 0.3813, 0.6221, 0.3969], ["Ge", 0.6352, 0.3707, 0.3998], ["Ge", 0.8772, 0.1312, 0.3921], ["Ge", 0.6196, 0.8714, 0.3933], ["Ge", 0.8732, 0.6285, 0.4018], ["Ge", 0.0022, 0.2535, 0.3501], ["Ge", 0.2507, 0.0025, 0.3524], ["Ge", 0.9985, 0.7495, 0.3542], ["Ge", 0.2505, 0.4989, 0.3536], ["Ge", 0.4997, 0.2504, 0.3553], ["Ge", 0.7493, 0.9999, 0.3521], ["Ge", 0.4986, 0.7461, 0.3504], ["Ge", 0.7525, 0.5013, 0.3542], ["Ge", 0.125, 0.125, 0.3086], ["Ge", 0.375, 0.375, 0.3086], ["Ge", 0.125, 0.625, 0.3086], ["Ge", 0.375, 0.875, 0.3086], ["Ge", 0.625, 0.125, 0.3086], ["Ge", 0.875, 0.375, 0.3086], ["Ge", 0.625, 0.625, 0.3086], ["Ge", 0.875, 0.875, 0.3086], ["Ge", 0.0, 0.0, 0.2645], ["Ge", 0.25, 0.25, 0.2645], ["Ge", 0.0, 0.5, 0.2645], ["Ge", 0.25, 0.75, 0.2645], ["Ge", 0.5, 0.0, 0.2645], ["Ge", 0.75, 0.25, 0.2645], ["Ge", 0.5, 0.5, 0.2645], ["Ge", 0.75, 0.75, 0.2645], ["Ge", 0.125, 0.375, 0.2204], ["Ge", 0.375, 0.125, 0.2204], ["Ge", 0.125, 0.875, 0.2204], ["Ge", 0.375, 0.625, 0.2204], ["Ge", 0.625, 0.375, 0.2204], ["Ge", 0.875, 0.125, 0.2204], ["Ge", 0.625, 0.875, 0.2204], ["Ge", 0.875, 0.625, 0.2204], ["Ge", 0.0, 0.25, 0.1763], ["Ge", 0.25, 0.0, 0.1763], ["Ge", 0.0, 0.75, 0.1763], ["Ge", 0.25, 0.5, 0.1763], ["Ge", 0.5, 0.25, 0.1763], ["Ge", 0.75, 0.0, 0.1763], ["Ge", 0.5, 0.75, 0.1763], ["Ge", 0.75, 0.5, 0.1763], ["Ge", 0.125, 0.125, 0.1323], ["Ge", 0.375, 0.375, 0.1323], ["Ge", 0.125, 0.625, 0.1323], ["Ge", 0.375, 0.875, 0.1323], ["Ge", 0.625, 0.125, 0.1323], ["Ge", 0.875, 0.375, 0.1323], ["Ge", 0.625, 0.625, 0.1323], ["Ge", 0.875, 0.875, 0.1323], ["Ge", 0.9947, 0.003, 0.0854], ["Ge", 0.2484, 0.2514, 0.092], ["Ge", 0.0008, 0.4945, 0.0892], ["Ge", 0.2525, 0.7515, 0.0888], ["Ge", 0.5062, 0.9923, 0.0895], ["Ge", 0.7568, 0.2462, 0.0845], ["Ge", 0.4986, 0.5065, 0.0857], ["Ge", 0.7456, 0.756, 0.0874], ["Ge", 0.1308, 0.3729, 0.0472], ["Ge", 0.3623, 0.1109, 0.0538], ["Ge", 0.1277, 0.876, 0.0452], ["Ge", 0.3837, 0.6443, 0.0423], ["Ge", 0.619, 0.3667, 0.042], ["Ge", 0.8802, 0.1268, 0.0335], ["Ge", 0.6116, 0.865, 0.0398], ["Ge", 0.879, 0.628, 0.0479], ["Ge", 0.0409, 0.2426, 0.9965], ["Ge", 0.2341, 0.0213, 0.0032], ["Ge", 0.0317, 0.7215, 0.0063], ["Ge", 0.2429, 0.5145, 0.0076], ["Ge", 0.4936, 0.2186, 0.0128], ["Ge", 0.723, 0.0086, 0.994], ["Ge", 0.5065, 0.7403, 0.9864], ["Ge", 0.7486, 0.5577, 0.9945], ["O", 0.1376, 0.6058, 0.7124], ["Ti", 0.3757, 0.2685, 0.7636], ["Ti", 0.1619, 0.903, 0.6686], ["Hf", 0.1418, 0.9229, 0.833], ["O", 0.6921, 0.2716, 0.5927], ["O", 0.8199, 0.9519, 0.7277], ["O", 0.4349, 0.2256, 0.9617], ["O", 0.9658, 0.6854, 0.7557], ["Hf", 0.8382, 0.2792, 0.7355], ["Hf", 0.3573, 0.3717, 0.5228], ["O", 0.1063, 0.1153, 0.4599], ["O", 0.2141, 0.9118, 0.6113], ["O", 0.8265, 0.9725, 0.6473], ["O", 0.27, 0.5132, 0.5331], ["O", 0.3826, 0.5619, 0.8585], ["Hf", 0.2813, 0.713, 0.7479], ["O", 0.4036, 0.7186, 0.6334], ["O", 0.7572, 0.9656, 0.5606], ["O", 0.5067, 0.4127, 0.9164], ["O", 0.6791, 0.6759, 0.7605], ["O", 0.2913, 0.1624, 0.6605], ["O", 0.81, 0.075, 0.8563], ["O", 0.7066, 0.1429, 0.7571], ["O", 0.004, 0.2416, 0.8707], ["O", 0.5507, 0.5121, 0.7955], ["O", 0.3459, 0.2902, 0.5773], ["Ti", 0.3668, 0.3438, 0.9239], ["O", 0.8466, 0.3983, 0.8831], ["O", 0.6634, 0.5354, 0.8733], ["Hf", 0.4055, 0.063, 0.8433], ["O", 0.245, 0.0587, 0.8217], ["O", 0.6889, 0.2398, 0.9042], ["Hf", 0.5653, 0.1309, 0.9236], ["O", 0.5588, 0.0043, 0.8808], ["Ti", 0.6918, 0.9351, 0.6872], ["O", 0.2647, 0.8537, 0.7053], ["Hf", 0.7366, 0.6496, 0.6484], ["O", 0.2315, 0.383, 0.8902], ["O", 0.4449, 0.1195, 0.723], ["O", 0.1458, 0.1334, 0.9803], ["O", 0.8045, 0.7808, 0.8891], ["O", 0.3882, 0.4614, 0.6371], ["O", 0.0228, 0.3332, 0.953], ["O", 0.9794, 0.8821, 0.5797], ["O", 0.2247, 0.7194, 0.9239], ["O", 0.605, 0.1213, 0.9893], ["Hf", 0.3878, 0.8384, 0.5922], ["Ti", 0.5573, 0.0779, 0.7603], ["O", 0.6098, 0.6319, 0.4642], ["O", 0.6114, 0.6224, 0.9993], ["O", 0.8777, 0.6039, 0.8201], ["Ti", 0.8543, 0.2383, 0.858], ["O", 0.7416, 0.4841, 0.6265], ["O", 0.9858, 0.7825, 0.9586], ["O", 0.4211, 0.1891, 0.8887], ["O", 0.8397, 0.1874, 0.6778], ["Hf", 0.7192, 0.9253, 0.8722], ["O", 0.2633, 0.277, 0.4871], ["Hf", 0.6821, 0.2344, 0.6523], ["O", 0.6181, 0.5215, 0.5517], ["O", 0.3078, 0.43, 0.9672], ["O", 0.4621, 0.3676, 0.7332], ["O", 0.6847, 0.3377, 0.7031], ["Ti", 0.2747, 0.8733, 0.9168], ["Ti", 0.1836, 0.6395, 0.5227], ["O", 0.7348, 0.7304, 0.5862], ["Ti", 0.8297, 0.8725, 0.5998], ["Ti", 0.436, 0.591, 0.6646], ["Hf", 0.6455, 0.6888, 0.5345], ["Hf", 0.1312, 0.2131, 0.6973], ["Hf", 0.0457, 0.3991, 0.8956], ["O", 0.7087, 0.8199, 0.4893], ["O", 0.0503, 0.7542, 0.8552], ["O", 0.5063, 0.7821, 0.5522], ["Hf", 0.8499, 0.0428, 0.7889], ["O", 0.3749, 0.5943, 0.714], ["O", 0.0845, 0.0609, 0.6702], ["O", 0.62, 0.0734, 0.6676], ["O", 0.8767, 0.4292, 0.557], ["O", 0.4927, 0.2431, 0.6449], ["O", 0.7789, 0.5557, 0.9411], ["Hf", 0.0628, 0.6477, 0.8072], ["O", 0.2467, 0.7573, 0.5568], ["O", 0.9601, 0.1283, 0.738], ["O", 0.3787, 0.8736, 0.4593], ["O", 0.8173, 0.6309, 0.5111], ["O", 0.7572, 0.1771, 0.4869], ["O", 0.0491, 0.6549, 0.5579], ["Hf", 0.9861, 0.6993, 0.6901], ["Hf", 0.8304, 0.6141, 0.88], ["Ti", 0.2617, 0.4756, 0.8351], ["O", 0.1856, 0.3525, 0.66], ["O", 0.8784, 0.3766, 0.4597], ["O", 0.9976, 0.538, 0.6538], ["Ti", 0.9345, 0.556, 0.5315], ["O", 0.2325, 0.2218, 0.7432], ["O", 0.2007, 0.7059, 0.4732], ["Ti", 0.0935, 0.4693, 0.6858], ["O", 0.475, 0.4322, 0.4837], ["O", 0.7783, 0.4491, 0.7591], ["O", 0.3185, 0.3569, 0.8064], ["O", 0.8974, 0.9664, 0.4731], ["Ti", 0.5326, 0.592, 0.842], ["O", 0.5727, 0.0212, 0.4817], ["O", 0.4761, 0.1835, 0.7989], ["O", 0.1148, 0.7496, 0.6447], ["O", 0.3417, 0.9012, 0.8685], ["O", 0.0071, 0.3502, 0.7147], ["O", 0.9953, 0.9791, 0.8107], ["O", 0.2278, 0.585, 0.7914], ["O", 0.045, 0.5263, 0.4893], ["Ti", 0.3414, 0.3101, 0.632], ["O", 0.0174, 0.8766, 0.698], ["Ti", 0.8194, 0.6071, 0.7631], ["O", 0.3204, 0.9636, 0.9622], ["Ti", 0.1079, 0.7946, 0.5908], ["O", 0.4266, 0.7469, 0.7762], ["Hf", 0.6818, 0.412, 0.9184], ["O", 0.8615, 0.2377, 0.8013], ["O", 0.5908, 0.5714, 0.6825], ["O", 0.6956, 0.4044, 0.9913], ["Ti", 0.7253, 0.4212, 0.5768], ["O", 0.1663, 0.7992, 0.7888], ["O", 0.8253, 0.6196, 0.702], ["O", 0.5867, 0.7464, 0.8433], ["O", 0.5029, 0.971, 0.8013], ["O", 0.4375, 0.9775, 0.6263], ["Hf", 0.5822, 0.8141, 0.7847], ["Hf", 0.7422, 0.0033, 0.5013], ["O", 0.592, 0.9273, 0.7332], ["Ti", 0.0702, 0.7326, 0.9129], ["O", 0.7115, 0.9964, 0.9385], ["Hf", 0.5998, 0.4741, 0.7361], ["O", 0.0914, 0.4898, 0.8403], ["O", 0.1277, 0.9116, 0.9005], ["O", 0.1212, 0.6016, 0.9887], ["O", 0.6515, 0.8049, 0.6618], ["Ti", 0.4413, 0.0957, 0.6639], ["O", 0.8822, 0.7491, 0.6409], ["Ti", 0.9275, 0.0262, 0.6918], ["O", 0.7344, 0.9123, 0.8093], ["O", 0.9943, 0.5816, 0.9064]]}, "definitions": "The barrier for holes is the channel's valence edge less the insulator's, and that for electrons is the insulator's conduction edge less the channel's. By our own rule, the glass's valence edge passes over one filled level for every 20 anions, which in oxides usually puts it 0.2 to 0.7 eV under the highest, and with nitrogen can put it further. Its conduction edge passes over up to as many empty levels that are spread over fewer than ten atoms.", "run_times": ["r²SCAN and HSE06 on the channel's crystal in our DFT code (8 atoms): 44 s on 16 vCPUs (Intel Xeon).", "melt, quench and vibrations of the glass with PET-MAD, 6 runs (102 atoms): 2,140 to 2,190 s each on 4 vCPUs (AMD EPYC).", "r²SCAN relaxation of the glass in our DFT code, 6 runs (102 atoms): 198 to 529 s each on 16 vCPUs (AMD EPYC, Intel Xeon).", "levels of the glass in our DFT code, once with HSE06 and twice with dielectric-dependent PBE0, 6 runs (102 atoms): 435 to 1,007 s each on 16 vCPUs (AMD EPYC, Intel Xeon).", "melt and quench of the insulator on the channel with PET-MAD, 10 runs (230 atoms): 632 to 1,403 s each on 16 vCPUs (AMD EPYC, Intel Xeon).", "r²SCAN relaxation of the stack in our DFT code, 10 runs (230 atoms): 281 to 1,574 s each on 16 vCPUs (AMD EPYC, Intel Xeon)."]}